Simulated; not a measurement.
{"formula": "Rb2CrSe2", "space_group": "Ibam", "property": "orbital make-up of the electronic states", "method": {"name": "r²SCAN+rVV10, with Löwdin's projections of the states", "program": "our DFT code", "known_error": "In our tests on 61 crystals, our DFT code and VASP agreed within 0.05 eV on a centre and 1 point on a share nine times in ten, but another choice of orbitals often changes a share by 10 to 60% of itself, and typically moves a centre by 0.1 eV, or by 0.3 for an early metal's d and 0.7 for a metal's p."}, "notes": ["Our DFT code projects the states on free atoms' orbitals, made orthogonal by Löwdin's method, and our own script averages over energy, so counts and shares are approximate.", "A shell's centre is the mean energy of the middle 80% of its filled states, over all its element's atoms, and its marks are the means around their 10% and 90% points. Its count includes its share of the bonds, so a formally empty shell has one too.", "Energies are from the valence-band top, and states are counted down to −17 eV. A shell may have gaps between its marks, so its centre is a mean and needn't be a level. Weight in a distant band can pull a mark far out, and the centre too.", "The shares of the highest filled and the lowest empty state are means over any states that are degenerate with them. Those within 0.3 eV can differ, since a flatter band nearby can outweigh that state.", "The rest of the states lies in shells that aren't named, such as most elements' outer s, or in no orbital, as between the atoms. Most metals' empty p shells aren't projected on, so their neighbours' counts and shares take in part of that weight.", "These states are calculated without spin–orbit coupling, which would split Rb 4p and Se 4p.", "The remaining notes are on the crystal's structure and ground state.", "Without a U, the gap in r²SCAN+rVV10 of a compound with moments on an open d shell can be several times too narrow.", "r²SCAN+rVV10 can choose the wrong magnetic order, or give one to a crystal that really has none."], "caution": "The crystal's structure or ground state is in some doubt; see the notes after the results.", "values": {"filled_shells": {"Rb 4p": {"electrons_per_atom": 6.0, "centre_eV": -11.83, "lower_mark_eV": -12.2, "upper_mark_eV": -11.6}, "Cr 3d": {"electrons_per_atom": 4.8, "centre_eV": -1.46, "lower_mark_eV": -3.4, "upper_mark_eV": -0.1}, "Se 4p": {"electrons_per_atom": 5.1, "centre_eV": -2.57, "lower_mark_eV": -3.7, "upper_mark_eV": -1.0}}, "shares_within_0.3_eV_of_the_valence_band_top_percent": {"Cr 3d": 61, "Se 4p": 34, "the rest": 5}, "shares_within_0.3_eV_of_the_conduction_band_bottom_percent": {"Cr 3d": 61, "Se 4p": 28, "the rest": 11}, "shares_of_the_highest_filled_state_percent": {"Cr 3d": 53, "Se 4p": 42, "the rest": 5}, "shares_of_the_lowest_empty_state_percent": {"Cr 3d": 66, "Se 4p": 23, "the rest": 12}}, "structure": {"cell": {"a": 6.938, "b": 14.091, "c": 6.567}, "sites": [["Rb", "8j", 0.1594, 0.3539, 0], ["Cr", "4a", 0, 0, 0.25], ["Se", "8j", 0.1621, 0.1101, 0]], "relaxed_in": "r²SCAN+rVV10", "starting_structure": "a calculated one from the Alexandria database"}, "ground_state": {"method": "r²SCAN+rVV10", "program": "our DFT code", "energy_above_hull_meV_per_atom": 35, "magnetic_order": "antiferromagnetic"}, "notes_on_the_results": {"notes": ["The highest energy at which Rb 4p holds most of the states is −11.49 eV, and the next band begins 7.30 eV above that.", "The remaining notes are on the crystal's structure and ground state.", "The crystal lies 35 meV per atom above another structure of this formula, one from our own calculations in space group Immm."]}, "run_times": {"this_property": ["Our DFT code, r²SCAN+rVV10 single point with density of states (10 atoms, 5×5×5 k-mesh, 10×10×10 k-mesh for the density of states, spin-polarised): 60 s on 16 vCPUs (AMD EPYC)."]}}